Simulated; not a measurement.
{"formula": "ZnS", "space_group": "F-43m", "property": "point defect", "of": {"defect": "S vacancy"}, "method": {"name": "HSE06 supercell at one k-point, with the atoms relaxed from where r²SCAN left them after a search in PBEsol, and corrected for its size, with r²SCAN's changes of energy in a larger supercell of 128 atoms", "program": "VASP 6.6.1, with our DFT code for the band gap and the permittivities, and pydefect 0.10.1 for the correction", "known_error": "Seven anion vacancies' levels were 0.5 eV from measured ones on average; those tests had no larger supercell and no relaxation in the hybrid."}, "notes": ["The remaining notes are on the crystal's structure and ground state.", "The gap in r²SCAN is typically 20 to 30% too narrow, by our tests."], "caution": "Some of these results are doubtful; see the notes after them.", "structure": {"cell": {"a": 5.39}, "sites": [["Zn", "4a", 0, 0, 0], ["S", "4c", 0.25, 0.25, 0.25]], "relaxed_in": "r²SCAN", "starting_structure": "a measured one from the Crystallography Open Database"}, "values": {"host_band_gap_eV": 3.37, "stable_charges": [2, 0, -1, -2], "transition_levels": [{"charges": "+2/0", "above_valence_band_eV": 1.64, "below_conduction_band_eV": 1.73}, {"charges": "0/-1", "above_valence_band_eV": 3.1, "below_conduction_band_eV": 0.27}, {"charges": "-1/-2", "above_valence_band_eV": 3.21, "below_conduction_band_eV": 0.16}]}, "ground_state": {"method": "r²SCAN", "program": "our DFT code", "energy_above_hull_meV_per_atom": 0, "magnetic_order": "none"}, "notes_on_the_results": {"notes": ["Charges from +2 to −4 were calculated, in a supercell of 54 atoms whose images lie 11.4 Å apart. There, at one mean-value k-point, away from Γ, VASP relaxed 19 defect structures with PBEsol, and then, with r²SCAN, the best at each charge that the defect held. A relaxation stops, often at its first step in the second functional, once it is predicted to gain under 4 meV more in the first or 8 meV in the second, and that gain is counted. One that runs out of steps may have up to 50 meV left. The size correction (after Kumagai and Oba) uses a static permittivity of 8.5.", "VASP then relaxed the perfect cell and seven of the defect's structures in HSE06, on the same lattice. The perfect cell's atoms hardly moved. The valence-band top is the perfect cell's highest level, moved by r²SCAN's step from its k-point to the true top, and the gap of 3.4 eV is HSE06's by our DFT code.", "With r²SCAN, VASP also relaxed the states that are stable or nearly so in a larger supercell, of 128 atoms whose images lie 15.2 Å apart, and corrected them likewise. That changed their energies by −0.01 eV at +2, −0.01 eV at +1, −0.10 eV at 0, −0.05 eV at −1 and 0.00 eV at −2. HSE06 wasn't run in that cell, and its energies at those charges are given the same changes.", "As the Fermi level rises through the gap, the defect's charge goes from +2 to 0, then −1, then −2. (+2/0) lies 1.64 eV above the valence-band top and 1.73 eV below the conduction-band bottom. It takes more than one electron at once (negative U), and there the charge +1 lies 0.35 eV higher. (0/−1) lies 3.10 eV above the valence-band top and 0.27 eV below the conduction-band bottom. (−1/−2) lies 3.21 eV above the valence-band top and 0.16 eV below the conduction-band bottom.", "Counting from the valence-band top, the study from r²SCAN's energies, in the same gap, has (+2/0) at 1.65 eV; (0/−1) at 2.92 eV; (−1/−2) at 3.04 eV.", "At a charge of +2, its 4 nearest Zn (at first 2.33 Å away) move about 0.55 Å outwards. At a charge of 0, its 4 nearest Zn (at first 2.33 Å away) move about 0.25 Å inwards. At a charge of −1, with one unpaired electron and 63% of the atoms' spin on four Zn, its 4 nearest Zn (at first 2.33 Å away) move about 0.45 Å inwards. At a charge of −2, its 4 nearest Zn (at first 2.33 Å away) move about 0.45 Å inwards.", "The defect's own relaxation in HSE06 gained 0.01 eV at +2, 0.00 eV at +1, 0.01 eV at 0, 0.00 eV at −1, 0.01 eV at −2, 0.01 eV at −3 and 0.01 eV at −4.", "The following capture's numbers are only for information, and aren't settled, since one of its two states isn't counted as stable. At a charge of +1 the defect can capture a hole from the valence-band top, which frees 2.00 eV. The atoms then move, by 6.2 amu^½ Å in mass-weighted distance, and give 1.10 eV to phonons, so the emission peaks at 0.90 eV. Of that relaxation, 0.18 eV is the correction for the cell's size, mostly for the ions' polarisation beyond it. The motion and its forces are only those within the cell. By the forces that set off that motion, the phonons' mean energy is 18 meV, and so the Huang–Rhys factor is 60. That makes the band 0.33 eV wide at half its height in the cold, and 0.57 eV at 300 K. The two states' parabolas cross 0.18 eV up, which is the classical barrier to capture without light. Any error in HSE06's gap passes into these energies. This capture is at the level (+2/+1), 2.00 eV above the valence-band top and 1.38 eV below the conduction-band bottom. That isn't among the levels above, since the state at a charge of +1 misses being stable by 0.35 eV where it comes nearest. In that state, with one unpaired electron and 38% of the atoms' spin on two Zn, its 4 nearest Zn (at first 2.33 Å away) move by 0.1 to 0.3 Å outwards.", "That near the conduction-band bottom, and at so high a charge, (−1/−2) may not lie in the gap at all, given the error of the correction for the cell's size.", "The charge −1 is stable by only 0.05 eV, which is within this method's error, so it may not be stable at all. HSE06 often makes so wide a gap too narrow, by a few tenths of an eV or, in the widest, by over 2 eV, so levels may lie further from one edge or both than is given, and one just inside the true gap may be missed."]}, "run_times": {"this_property": ["Our DFT code, r²SCAN single point (2 atoms, 6×6×6 k-mesh): 4 s on 4 vCPUs (AMD EPYC).", "Our DFT code, HSE06 single point (2 atoms, 6×6×6 k-mesh): 4 s on 16 vCPUs (AMD EPYC).", "Our DFT code, r²SCAN single point with band energies (2 atoms, 432 k-points, bands at 4 k-points): 3 s on 4 vCPUs (AMD EPYC).", "Our DFT code, r²SCAN DFPT Γ-point phonons, permittivity and Born charges with their ground state (2 atoms, 7×7×7 k-mesh, 7×7×7 k-mesh for the density and further k-points of its own for the field's response): 7 s on 4 vCPUs (AMD EPYC).", "pydefect, finite-size charge corrections, 34 runs: 2 to 3 s each on 4 vCPUs, summing to 78 s.", "Its runs, timed or not, include those on the perfect crystal, and the semilocal search for the defect's structures."]}}